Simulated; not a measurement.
{"formula": "Cs2NaRuCl6", "space_group": "P-3m1", "property": "magnetic ground state among collinear orders", "method": {"name": "r²SCAN+rVV10", "program": "dft", "known_error": "On insulators without a U in our tests, it told rightly whether a magnet has a net moment or is an antiferromagnet in 124 of 135, missed measured ordered moments by 0.4 μB on average, and gave an order to 9 of 22 that really have none. Its competing phases and elements may have used any of our builds. Put on one zero, their energies agreed within 0.13 meV per atom in nine of ten, but about one magnetic run in fifty ended in another state."}, "notes": ["The moments are spins alone, and a site's is that within a sphere whose radius is about 0.4 of its atom's shortest bond. That holds only a third to three quarters of a 4d or 5d ion's spin.", "Without a U, the gap in r²SCAN+rVV10 of a compound with moments on an open d shell can be several times too narrow."], "caution": "Some of these results are doubtful; see the notes after them.", "values": {"magnetic_order": "antiferromagnetic", "kind_of_order_is_decided_in_this_method": false, "net_moment_μB_per_formula_unit": 0.0, "site_moments_μB": {"Ru": [0.75, -0.75]}, "list_of_orders_from_another_structure_or_filling": [{"order": "the ground state's order (spins opposed in all of the Ru–Ru pairs at 6.33 Å, none at 7.11 Å and none at 7.14 Å)", "energy_meV_per_magnetic_atom": -0.4}, {"order": "spins opposed in none of the Ru–Ru pairs at 6.33 Å, all at 7.11 Å and half at 7.14 Å", "energy_meV_per_magnetic_atom": -0.1}, {"order": "parallel spins", "energy_meV_per_magnetic_atom": 0}, {"order": "spins opposed in all of the Ru–Ru pairs at 6.33 Å, none at 7.11 Å and all at 7.14 Å", "energy_meV_per_magnetic_atom": 0.2}]}, "structure": {"cell": {"a": 7.13, "c": 6.328}, "sites": [["Cs", "2d", "1/3", "2/3", 0.2553], ["Na", "1a", 0, 0, 0], ["Ru", "1b", 0, 0, 0.5], ["Cl", "6i", 0.1595, 0.8405, 0.714]], "relaxed_in": "r²SCAN+rVV10", "starting_structure": "a calculated one, made by putting other elements into a structure from the Materials Project or the Crystallography Open Database and relaxing it with the learned potential PET-OMat"}, "ground_state": {"method": "r²SCAN+rVV10", "program": "dft", "energy_above_hull_meV_per_atom": 5}, "notes_on_the_results": {"notes": ["By their coarse meshes of k-points, the list's energies can be several meV off.", "The runs in the list of orders had another structure, spin state or filling of the orbitals than the ground state, so their energies don't measure the coupling of its spins.", "The magnetic order is undecided, since the lowest states are too close to rank with confidence. One of them has a net moment of 1.0 μB per formula unit, and the values are for another. Spins are opposed in all of the Ru–Ru pairs at 6.33 Å and in none at 7.13 Å. The spins form alternating (001) layers, 6.3 Å apart. With its spins parallel, the net moment is 1.00 μB per formula unit, which counts the spin outside the spheres too.", "This is the lowest state found from 12 collinear starts. The list's distances and energies, per Ru, are from rougher runs with fewer k-points, on one structure close to the final one. With the two compared states relaxed and with the full k-points, this state lies 0.4 meV per Ru below parallel spins. In the rougher runs, an opposed order at +0.2 meV per Ru has a gap in r²SCAN+rVV10 that is 0.11 eV wider than parallel spins'. The list leaves out further states, from +0.6 up.", "Parallel spins gain 135 meV per Ru on leaving the crystal's symmetry, under which the electrons share a degenerate level's orbitals equally. That comes from filling some of those orbitals rather than others, together with the distortion, and mostly from the filling if the atoms hardly move. The comparison of the orders allows for it.", "A distortion to a lower symmetry strains the crystal by up to 0.4% and shifts atoms by up to 0.02 Å, which is averaged out in the structure that is given.", "The ground state leaves out spin–orbit coupling, which is strong on Ru, and can change or remove the moments, and with them the order and any gap."]}}